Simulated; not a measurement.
{"formula": "Mg6CoO8", "space_group": "Fm-3m", "property": "electric field gradients and quadrupole couplings", "method": {"name": "r²SCAN+U (U = 2.3 eV on Co)", "program": "dft", "known_error": "In our tests on 74 crystals, none a known magnet or with a U, 83 quadrupole couplings lay typically 10% from the measured ones, but small ones can be far off, and in four salts with nearly degenerate d orbitals Fe's Mössbauer splittings were mostly 1.6 to 3 times too large."}, "notes": ["The gradients are for atoms at rest. Vzz is the tensor's principal value of largest size. A coupling is the size of eQVzz/h, for the isotope's tabulated quadrupole moment Q (Stone, IAEA, INDC(NDS)-0833, 2021). A site's number counts its element's sites in the structure's order.", "The gradients are those of the magnetic state, whose order, uneven filling of the orbitals or slight distortion can give a site a gradient or an asymmetry that the structure's symmetry forbids. Where it makes a site's atoms differ, the largest is given. An NQR line leaves out the hyperfine field of that order, which would split it.", "The remaining notes are on the crystal's structure and ground state.", "In our tests on oxides, the gap in r²SCAN with a U missed measured ones by 0.5 eV on average, and was about as often too wide as too narrow.", "r²SCAN+U can choose the wrong magnetic order, or give one to a crystal that really has none."], "caution": "The crystal's structure or ground state is in some doubt; see the notes after the results.", "structure": {"cell": {"a": 8.338}, "sites": [["Mg", "24d", 0, 0.25, 0.25], ["Co", "4a", 0, 0, 0], ["O", "8c", 0.25, 0.25, 0.25], ["O", "24e", 0.2278, 0, 0]], "relaxed_in": "r²SCAN+U (U = 2.3 eV on Co)", "starting_structure": "a calculated one from the Alexandria database"}, "values": {"sites": {"Mg": {"Vzz_1e21_V_per_m2": 0.74, "asymmetry": 0.39, "Vzz_axis": "along ⟨110⟩", "isotope": "25Mg", "quadrupole_coupling_size_MHz": 3.54, "highest_NQR_line_MHz": 1.03}, "Co": {"Vzz_1e21_V_per_m2": 15.6, "asymmetry": 0.0, "isotope": "59Co", "quadrupole_coupling_size_MHz": 158, "highest_NQR_line_MHz": 33.9}, "O1": {"Vzz_1e21_V_per_m2": 0.121, "asymmetry": 0.0, "isotope": "17O", "quadrupole_coupling_size_MHz": 0.075, "highest_NQR_line_MHz": 0.022}, "O2": {"Vzz_1e21_V_per_m2": 8.65, "asymmetry": 0.13, "isotope": "17O", "quadrupole_coupling_size_MHz": 5.36, "highest_NQR_line_MHz": 1.6}}}, "ground_state": {"method": "r²SCAN+U", "program": "dft", "energy_above_hull_meV_per_atom": 0, "magnetic_order": "antiferromagnetic"}, "notes_on_the_results": {"notes": ["The remaining notes are on the crystal's structure and ground state.", "The electrons with a U may settle in several states, and this is the lowest that a search found in this cell."]}, "run_times": {"this_property": ["r²SCAN+U single point with electric field gradients (30 atoms, 160 k-points, spin-polarised): 47 s on 16 vCPUs (AMD EPYC)."]}}